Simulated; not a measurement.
{"formula": "Eu2AgSi3", "space_group": "Fddd", "property": "magnetic ordering temperature, exchange couplings and magnons", "method": {"name": "r²SCAN+U (U = 5.4 eV on Eu) linear response, with a classical Monte Carlo", "program": "The DFT code and UppASD 6.0.2"}, "notes": ["These values belong to the calculated collinear order, which may well not be the real one, and another order would have others.", "The spins are turned slightly, with all the electrons free to relax, and the energy is mapped on E = −Σ J e·e over pairs of unit vectors, so a positive J favours parallel spins.", "The model leaves out anisotropy, which can hold a collinear order against a small gain.", "The Curie–Weiss temperature is much rougher than an ordering temperature, and can have the wrong sign where couplings compete.", "A coupling's neighbours are the number of such pairs that an atom of its first site has, on average.", "An element's sites are numbered as they come in the structure.", "The remaining notes are on the crystal's structure and ground state.", "r²SCAN puts Eu's filled 4f levels too high, which narrows the gap of a compound of divalent Eu or closes it, and its volume can be 5% too small.", "r²SCAN can choose the wrong magnetic order in a metal."], "caution": "Some of these results are doubtful; see the notes after them.", "values": {"curie_temperature_K": null, "mean_field_temperature_K": null, "curie_weiss_temperature_K": -3.3, "model_keeps_the_order": false, "magnon_bandwidth_meV": null, "mean_spins_with_what_they_induce_μB": {"Eu1": 7.15, "Eu2": 7.05}, "chief_couplings": [{"pair": "Eu1–Eu2", "distance_Å": 4.19, "neighbours": 2, "J_meV": 0.07}, {"pair": "Eu1–Eu2", "distance_Å": 4.19, "neighbours": 2, "J_meV": -0.07}, {"pair": "Eu1–Eu2", "distance_Å": 6.04, "neighbours": 2, "J_meV": -1.33}, {"pair": "Eu1–Eu2", "distance_Å": 6.06, "neighbours": 2, "J_meV": -0.99}, {"pair": "Eu1–Eu1", "distance_Å": 4.19, "neighbours": 2, "J_meV": 0.87}, {"pair": "Eu1–Eu1", "distance_Å": 6.08, "neighbours": 6, "J_meV": 0.81}, {"pair": "Eu2–Eu2", "distance_Å": 4.19, "neighbours": 2, "J_meV": -1.11}, {"pair": "Eu2–Eu2", "distance_Å": 6.07, "neighbours": 4, "J_meV": -1.63}, {"pair": "Eu2–Eu2", "distance_Å": 6.11, "neighbours": 2, "J_meV": 1.16}]}, "structure": {"origin_choice": 2, "cell": {"a": 8.37, "b": 14.508, "c": 17.586}, "sites": [["Eu", "16g", 0.125, 0.125, 0.0006], ["Eu", "16g", 0.125, 0.125, 0.5017], ["Ag", "16f", 0.125, 0.2919, 0.125], ["Si", "16f", 0.125, 0.4631, 0.125], ["Si", "32h", 0.1172, 0.2941, 0.8773]], "relaxed_in": "r²SCAN", "starting_structure": "a measured one from the Crystallography Open Database"}, "ground_state": {"method": "r²SCAN", "program": "dft", "energy_above_hull_meV_per_atom": 0, "magnetic_order": "ferromagnetic"}, "notes_on_the_results": {"notes": ["Europium's couplings are weak, so they can be sensitive to the PAW data, to the U, and to the orbitals on which that acts, which here are orthogonalised pseudo-atomic ones.", "In this calculation it is a metal.", "All of one atom's couplings add up to: Eu1 +7.06, Eu2 −9.03 meV. The model fades them out between 12 and 24 Å, and each sum is of the faded ones, though the chief couplings are given whole. Couplings that aren't listed change these sums markedly.", "Cooled in UppASD, the model ends in a spiral with a period of about 15 Å, 6.3 meV per spin below this order. In that state the Eu1–Eu2 pairs at 6.04 Å that are parallel in this order have a mean cosine of −0.88, and the Eu2–Eu2 pairs at 6.07 Å that are parallel in this order have a mean cosine of −0.31.", "In a classical Monte Carlo (UppASD) the cooled state orders at 35 K, against 50 K in mean field. Since that state isn't the collinear order that was calculated, neither of its temperatures is given as a value. Couplings from small turns may not hold so far from the calculated order, so they suggest only that turning some spins would lower it.", "The response is on a k-mesh of 216 points, with a smearing of 0.1 eV.", "A metal's distant couplings converge slowly. In our test on 142 metals of up to 16 atoms, by the force theorem, a k-mesh 1.5 times as fine, with the couplings faded out by 36 Å, changed the mean-field temperature by a median 1%. It changed those stiffnesses and magnon speeds that we would give as values by a median 3%, and one in ten by over 14%, and it reversed the order's stability against small turns in 9 of the metals."]}, "run_times": {"this_property": ["r²SCAN+U single point (24 atoms, 32 k-points, spin-polarised, light settings): 17 s on 16 vCPUs (AMD EPYC).", "r²SCAN+U single point with exchange couplings (24 atoms, 6×6×6 k-mesh, spin-polarised): 23 min on 60 vCPUs (Intel Xeon).", "UppASD, classical Heisenberg Monte Carlo temperature scan with the model's ground state (8 spins and 3,592 couplings per cell, supercells of some thousands of spins): 5.8 min on 2 vCPUs (AMD EPYC).", "Together these used 23 vCPU-hours."]}}